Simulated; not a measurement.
{"film": "amorphous In–Zn oxide (In:Zn = 5:1)", "defect": "one H in an oxygen vacancy", "series": "Single H atoms in oxygen vacancies in amorphous In–Zn oxide (In:Zn = 5:1), from site to site", "method": "Plane-wave PAW DFT in our DFT code, at the one k-point (¼, ¼, ¼) and at the film's own fixed lattice. r²SCAN found the structures, with the middle of a smooth cutoff at 330 eV in the searches and then at 540 eV. HSE06, DD-PBE0 and HISS are single points at those structures, at 510 eV. DD-PBE0 has 1/ε∞ = 0.244 of exact exchange, by the film's calculated ε∞, and HISS is a double range-separated hybrid. An even number of electrons was relaxed without spin, and then tested for a lower magnetic state in r²SCAN, but in the hybrids only at saddles with a narrow gap. \"HSE06, relaxed\" is no single point, but has each structure converged again in HSE06. At each charge DFT relaxed starting structures about the site, and for a full shell that stayed there a learned potential proposed more. The lowest form at the site was taken, which needn't be the lowest in the cell. Where hops were searched, it then settled, step by step, into any lower minimum that it reaches with its electrons kept, either over less than 0.2 eV or, if that minimum is no hop away, by a way no higher than its lowest hop. Values are for the settled form unless they say otherwise. Only forms with the H on metal were searched, and a hydroxyl beside trapped electrons may lie lower. Further electrons count as the defect's if a metal within 4.2 Å of the H has a good share of them, so their trap may be a new bond beside it. Some starts at −1 moved metals or an O by 1 to 3 Å to make room for one, and how fast such a form arises is unknown. The learned potential followed up only the first round of those starts, and only where that gave a new or lower form. A formation energy has the Fermi level at the conduction edge, counts O from ½O₂ and H from ½H₂ at rest, and has Kumagai and Oba's correction for a charge's images. A level (q/q′) is the Fermi level at which those charges tie. Levels are counted from the same method's conduction edge in the perfect cell, with its atoms at rest, so a negative one is in the gap and a positive one in the band. That edge is at Γ, from a 2×2×2 mesh. Electrons that spread over more than a quarter of the atoms are the band's, and give no value. Atoms' shares and charges, lengths and harmonic wavenumbers are r²SCAN's. A free energy adds the ideal gas and three modes for each atom that comes or goes, and no other change in the film's vibrations or edges. To see whether the glass itself had relaxed, each full shell's form was undone, with any missing O put back in the best of up to 25 holes. A form one hop away wasn't, and may include such a gain. It's the end of one of the lowest few hops, and others may end lower. In, Ga and Zn count as bonded to O within 2.65, 2.35 and 2.5 Å, and to H within 2.45, 2.2 and 2.25. A bond to O is broken or made if it passes that by 0.15 Å on both sides. Coordinates are in Å from the O, the vacant site, the H or the middle of two H.", "film's_making": "The film is modelled by 7 cubic, periodic and stoichiometric cells of 174 atoms, with no surface and no hydrogen of their own. A learned potential cooled each from a melt, at 30 K/ps from 1,900 to 700 K, at no pressure. Most compositions were cooled more slowly, but those like this one then tend to crystallise. 1 more of this film's cells was dropped for beginning to crystallise. r²SCAN relaxed the cells to zero pressure, though a cube keeps a shear stress of about 1 GPa, and aged them: it put a vacancy (neutral, and +2) or a proton at each O, or a hydride beside each metal atom, relaxed, undid that and relaxed again, and kept any form that was over 0.04 eV lower with no O–O or metal–metal bond. A wider search can still find lower ones. A sputtered or ALD film isn't made so, and its structure may differ.", "known_errors": "At 34 sites r²SCAN's search was repeated with twice the effort and another seed. Of their 60 forms, 49 kept their energy within 0.05 eV. Seven came out lower, by up to 0.4 eV (about 30% of r²SCAN's gap), and four higher, by up to 0.75. Forms in five compositions were relaxed again in cells eight times as large, in r²SCAN at the lower cutoff and with no new search. Some bare vacancies then gave their electrons to the band, and fell by 0.4 to 1.5 eV (30% of r²SCAN's gap or more), so the small cell can hold forms that a film wouldn't. They were all three neutral ones whose filled level lay within 0.3 eV of the conduction edge, three of 13 from there to 0.7, and seven of nine at +1 within 0.6, but none of 13 deeper forms. With electrons kept at the defect, 39 levels moved by 0.05 eV (root mean square; 4% of that gap), and 81 formation energies by 0.06, but 20 others, in which more than five atoms move over 0.5 Å, by 0.18 (15%). At the same structures, 16 r²SCAN levels differed in VASP by 0.04 eV, and 40 formation energies by 0.07 (root mean squares; 3 and 5% of the gap). From each method's conduction edge, 29 levels lay on average 0.57 eV higher in r²SCAN than in the RPA with G₀W₀'s edge, and 0.40 higher in HSE06 (19 and 14% of G₀W₀'s gap). DD-PBE0's and HISS's differed from the RPA's by 2 and 5% of it (root mean squares), though their gaps are 17% wider. Those tests were made before starts that rearrange the film were added at −1. With about twice the starts, that form's energy then stayed within 0.05 eV at 11 of 16 sites, fell at two, by up to 0.7 eV (about half of r²SCAN's gap), and rose at three, by up to 0.5. In cells eight times as large, 20 forms with two electrons trapped beside one H were relaxed again too. Five of the nine whose filled level lay over r²SCAN's conduction edge or within 0.3 eV of it gave them to the band, but none of 11 deeper ones. With their electrons kept, their levels moved by 0.05 eV (root mean square; 3% of r²SCAN's gap). ", "lab_check": "We found no measured thermodynamic level or formation energy of this defect in an amorphous film, so those and their trends with composition are unchecked. In crystalline ZnO, r²SCAN makes H on an O site a shallow donor, as is observed. Five of hydrogen's harmonic wavenumbers in crystalline ZnO and In₂O₃ were 5.3% from measured ones in r²SCAN (root mean square, with the stretches' anharmonicity taken out), which just misses our bar of 5%. This defect's two were 8% low and 5% high. HSE06's gap of amorphous InGaZnO₄ is 21% under measured ones, and DD-PBE0's and HISS's are 8 to 9% over.", "cell": {"atoms": "In60 Zn12 O102", "side_Å": 13.26, "film's_density_g/cm³": 6.63}, "site": "cell 7, site 123 (In4), an O that was chosen at random, apart from its cell's others", "that_O_in_the_perfect_film": {"its_metals_(and_how_many_O_each_has)": "In at 2.10 Å (6 O), In at 2.19 Å (5 O), In at 2.21 Å (5 O), In at 2.27 Å (6 O)", "Bader_charge_e": -1.28, "electron's_potential_energy_over_the_mean_at_O_eV": 0.19, "atoms_within_3.5_Å_xyz": "O 0.00 0.00 0.00; In 1.82 -0.78 -0.69; In -0.46 1.26 1.74; In -1.00 0.26 -1.95; In -1.26 -1.81 0.56; O 0.48 -2.59 -0.52; O -2.57 -0.50 -0.71; O 1.04 0.23 -2.53; O -1.43 -0.52 2.37; O -1.84 2.15 0.35; O 1.46 1.95 1.65; O 0.90 -2.27 2.29"}, "cell's_gap_eV": {"r²SCAN": 0.7, "HSE06": 1.76, "DD-PBE0": 2.39, "HISS": 2.64, "HSE06, relaxed": 1.83}, "calculated_static_permittivity_in_the_correction": 15.4, "charges": [{"charge": "+1", "starting_structures": "28", "hydrogen_is": "H on metal", "hydrogen": [{"nearest_O_Å": 2.542, "its_metals": "In at 1.79 Å (4 O), In at 2.24 Å (4 O)", "Bader_charge_e": -0.42}], "from_the_chosen_site_Å": 0.57, "film's_change": {"furthest_move": "In by 0.73 Å", "move_over_0.5_Å": "1 In and 1 O", "bonds_broken": "1 In–O", "bonds_made": "1 In–O"}, "atoms_within_3.5_Å_xyz": "H 0.00 0.00 0.00; In 1.19 -0.97 -0.92; In -0.87 1.17 1.70; O 1.01 1.84 1.43; O -1.83 -0.66 1.96; O -0.16 -2.66 -0.77; In -1.96 -2.00 0.22; O 0.47 0.08 -2.79; O -2.04 2.03 0.10; O -2.72 -0.54 -1.20; O 2.95 -1.00 0.29; O 0.51 -2.37 2.01; In -1.63 0.11 -2.98; Zn 1.66 1.64 -2.49", "H's_wavenumbers_cm⁻¹": [1577, 631, 570], "formation_energy_eV": {"r²SCAN": 2.16, "HSE06": 2.18, "DD-PBE0": 2.46, "HISS": 2.84, "HSE06, relaxed": 2.22}, "of_which_the_images'_correction_in_r²SCAN_eV": 0.08, "to_add_for_a_free_energy_eV": {"for its O, against 0.2 bar of O₂": {"100 °C": -0.39}, "for its H, against 0.05 bar of H₂": {"100 °C": 0.28}, "note": "Those two gases can't be in equilibrium together. In H₂, water sets a far lower potential for O, which wasn't calculated."}}, {"charge": "0", "starting_structures": "7, of which 7 gave electrons to the conduction band", "no_form": "r²SCAN found none here, and the hybrids weren't tried."}, {"charge": "−1", "starting_structures": "104, of which 88 gave electrons to the conduction band and 1 trapped their charge elsewhere in the film", "hydrogen_is": "H on metal", "hydrogen": [{"nearest_O_Å": 2.445, "its_metals": "In at 1.80 Å (4 O), In at 2.13 Å (4 O)", "Bader_charge_e": -0.46}], "trapped_electrons": {"of_the_highest_filled_level": "In with 3 O has 21% (and gains 0.72 e), In with 5 O has 7% (and gains 0.23 e), In with 5 O has 5% (and gains 0.17 e)", "closest_of_those_metals": "In–In at 3.18 Å, against 3.63 in the perfect film"}, "from_the_chosen_site_Å": 0.87, "film's_change": {"furthest_move": "O by 2.15 Å", "move_over_0.5_Å": "3 O", "bonds_broken": "3 In–O", "bonds_made": "4 In–O"}, "atoms_within_3.5_Å_xyz": "H 0.00 0.00 0.00; In 1.02 -0.99 -1.10; In -1.09 1.18 1.41; O 0.77 1.97 1.23; O -1.89 -0.66 1.92; O -0.38 -2.61 -0.92; O 0.25 0.16 -2.84; O 2.78 -0.94 0.10; In -2.20 -1.99 0.18; In -1.87 0.20 -2.34; O -2.35 1.90 -0.17; O 0.37 -2.41 1.87; Zn 2.16 -1.72 1.79; Zn 2.31 1.32 2.13", "H's_wavenumbers_cm⁻¹": [1583, 655, 541], "trapped_electrons'_Kohn–Sham_level_eV": {"r²SCAN": 0.26, "HSE06": -0.12, "DD-PBE0": -0.7, "HISS": -0.49, "HSE06, relaxed": -0.26}, "formation_energy_eV": {"r²SCAN": 4.82, "HSE06": 4.49, "DD-PBE0": 4.23, "HISS": 4.61, "HSE06, relaxed": 4.44}, "of_which_the_images'_correction_in_r²SCAN_eV": 0.07, "to_add_for_a_free_energy_eV": {"for its O, against 0.2 bar of O₂": {"100 °C": -0.39}, "for its H, against 0.05 bar of H₂": {"100 °C": 0.28}, "note": "Those two gases can't be in equilibrium together. In H₂, water sets a far lower potential for O, which wasn't calculated."}}], "level_(+1/−1)_from_the_conduction_edge_eV": {"r²SCAN": 1.33, "HSE06": 1.15, "DD-PBE0": 0.88, "HISS": 0.88, "HSE06, relaxed": 1.11}, "stable_charge_at_the_conduction_edge,_before_any_hop": {"r²SCAN": "+1", "HSE06": "+1", "DD-PBE0": "+1", "HISS": "+1", "HSE06, relaxed": "+1"}, "those_methods_agree_on_it": true, "notes": ["At charge −1, in r²SCAN, HSE06 and relaxed HSE06, the highest filled level lies over the conduction edge or within 0.3 eV of it, so in a larger cell the band may take its electrons.", "At charge −1, a start whose charge was trapped further off, and so doesn't count as this defect's, lay 0.3 eV lower in the search.", "At charge −1, the film doesn't go back once the defect is undone, but in r²SCAN stays 0.35 eV over where it began."], "note_on_the_runs": "A run of rough relaxations has up to four, with the time of all and the steps of the longest.", "run_times": ["rough r²SCAN relaxations of a search, in our DFT code, 13 runs (174 atoms): 96 to 462 s each on 8 vCPUs (AMD EPYC).", "relaxations with a learned potential, and not DFT (174 atoms): 6 s on one shared H100.", "rough r²SCAN relaxations of a search, in our DFT code, 45 runs (174 atoms): 90 to 4,989 s each on 4 vCPUs (AMD EPYC, AMD EPYC 9755, Intel Xeon).", "r²SCAN relaxation and single point, in our DFT code, 4 runs (174 atoms): 233 to 307 s each on 8 vCPUs (AMD EPYC, AMD EPYC 9755).", "single points in HSE06, DD-PBE0, HISS, with the search for lower states, in our DFT code, 2 runs (174 atoms): 39 to 43 s each on one H200.", "HSE06 relaxation and single point, in our DFT code, 2 runs (174 atoms): 21 to 25 s each on one H200.", "r²SCAN force constants by finite differences, in our DFT code, 3 runs (174 atoms): 253 to 396 s each on 8 vCPUs (AMD EPYC, AMD EPYC 9755).", "single points in HSE06, DD-PBE0, HISS, with the search for lower states, in our DFT code (174 atoms): 56 s on one H100.", "HSE06 relaxation and single point, in our DFT code (174 atoms): 28 s on one H100.", "the molecule O₂ in each method, in our DFT code (2 atoms): 76 s on one H200.", "the molecule H₂ in each method, in our DFT code (2 atoms): 63 s on one H200.", "rough r²SCAN relaxations of a search, in our DFT code (174 atoms): 8 s on one H200.", "r²SCAN relaxation and single point, in our DFT code (174 atoms): 17 s on one H200.", "single points in r²SCAN, HSE06, DD-PBE0, HISS, with the search for lower states, in our DFT code (174 atoms): 135 s on one H200.", "single points in HSE06, with the search for lower states, in our DFT code (174 atoms): 39 s on one H200."]}